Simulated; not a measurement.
{"fragment": "CH3CH", "formula": "C2H4", "face": "Ir(211)", "about": "Part of a network of reactions for the thermal atomic layer deposition of Ir on itself. The slab was cut from the crystal at rev-vdW-DF2's lattice (a = 3.859 Å), and is 8.5 Å thick, with its lowest 50% of atoms held. It has (111) terraces three atoms wide, between (100) steps. In rev-vdW-DF2's tests of this slab with Cl, CO and an adatom, a finer k-mesh than the energies' moved an energy of adsorption by up to 0.008 eV (0.4%), a wider cell (where the site was the same) by 0.009 eV (0.5%), and more held layers by 0.02 eV (1.2%), where the percentages are of those energies' mean size.", "method": "Plane-wave PAW DFT. rev-vdW-DF2 made the structures and vibrations, from starts that learned potentials proposed, and r²SCAN+rVV10, optB88-vdW and RPBE are single points on those structures. optB88-vdW is close kin to rev-vdW-DF2, so their agreement shows little, and RPBE has no dispersion, so it binds large fragments too weakly. A star marks what is adsorbed. Each fragment is alone in its cell on a clean face, where a film that grows is crowded and rough. Energies are electronic, with no zero-point energy unless they say so. The slab is Ir72, with its lowest 36 atoms held, in a cell of 1.09 nm² by 25 Å, with a dipole correction. Its k-mesh is 2×2 shifted for structures and 3×3 shifted for energies, which are extrapolated from a Gaussian smearing of 0.2 eV. Each energy had a search for lower electronic states. rev-vdW-DF2's also tested for a magnet, and the other methods have spin only where it found one. Free molecules and solids were relaxed in rev-vdW-DF2 too, in cells and meshes of their own, and each method has one cutoff for them and the slab. Atoms count as bonded within 1.22 times the sum of their covalent radii plus 0.1 Å, and hollows of different stacking aren't told apart. Wavenumbers are with the slab held still, so by the reduced mass the stretch of a bond to one of its atoms is too low, by up to about half where that atom is much the lighter.", "search": "The learned potential PET-MAD relaxed 40 starts, which were made by docking it at random sites. It then tried 16 changes to the lowest. Another learned potential relaxed 96 more starts. DFT relaxed 4 of the proposed structures.", "known_errors": ["Against 9 binding energies of H, O and small molecules on Ru, Rh and Ir, derived from measurements, the mean absolute error was 0.33 eV (29% of the mean size) in rev-vdW-DF2, 0.49 (43%) in r²SCAN+rVV10, 0.33 (29%) in optB88-vdW and 0.29 (25%) in RPBE. In rev-vdW-DF2, all of them were too strong. RPBE's error is mostly that of NH₃ and two alkanes, which it binds too weakly or not at all. In rev-vdW-DF2, 7 differences between them of over 0.2 eV (0.61 on average) were 25% off, and 100% had the right sign. So rev-vdW-DF2 missed our pass mark (0.2 eV and 25%, with differences under 50% off and 85% right in sign). Trends between faces are barely tested. No measured case had a halogen, a precursor or a large ligand, or was on Mo or a compound.", "A random 75 early fragments were searched again, about three times as hard and from another seed. In rev-vdW-DF2 that found a state over 0.1 eV lower (3% of a mean formation energy) in 6 of them, by at most 0.8 eV. The larger ones among them had had about 50 to 65 starts on PET-MAD, where later ones have 112."], "first_starts_that_became_something_else_on_PET-MAD": {"CH3C* + H*": 3, "C2H2* + 2 H*": 1, "CH2CH* + H*": 1}, "formation_energy_eV": {"reaction": "2 CH4(g) → CH3CH* + 2 H2(g)", "rev-vdW-DF2": 0.53, "r²SCAN+rVV10": 0.56, "optB88-vdW": 0.55, "RPBE": 1.16, "range": "0.63 eV, 90% of their mean size (0.03 eV without RPBE)", "signs": "agree"}, "in_rev-vdW-DF2": {"bonded": "C to 2 Ir", "bonds_to_the_slab_Å": {"C1–Ir(s)": [2.07, 2.07]}, "own_bonds_Å": {"C1–H2": 1.1, "C1–C3": 1.51, "C3–H4": 1.1, "C3–H5": 1.1, "C3–H6": 1.1}, "bader_charge_e": -0.15, "bader_charges_e": {"C1": -0.28, "H2": 0.05, "C3": 0.03, "H4": 0.02, "H5": 0.01, "H6": 0.02}, "work_function_eV": {"clean": 5.53, "with_it": 5.16}, "d_band_centre_of_the_bonded_atoms_when_clean_eV": -1.9, "largest_move_of_a_slab_atom_Å": 0.07, "wavenumbers_cm-1": "52 125 161 249 337 503 753 913 940 1020 1204 1335 1413 1416 2908 2930 2956 3012", "poses_and_their_eV_above_it_on_the_structures_mesh": [["C to 2 Ir", 0.0], ["C to 2 Ir", 0.02]], "structure_Å": "C1 0.00 0.00 1.55; H2 0.69 0.85 1.70; C3 -0.50 -0.61 2.84; H4 -1.02 0.15 3.44; H5 -1.19 -1.45 2.67; H6 0.35 -0.97 3.44; Ir(s) -1.38 0.43 0.06; Ir(s) 0.70 -1.26 0.06"}, "run_times": ["a search for a fragment's poses with the learned potential PET-MAD (78 atoms): 177 s on 16 vCPUs (AMD EPYC).", "relaxations with a learned potential, and not DFT (78 atoms): 12 s on one shared H100.", "rev-vdW-DF2 relaxation of a slab, 5 runs (72 to 78 atoms): 37 to 266 s each on 16 vCPUs (AMD EPYC, Intel Xeon).", "rev-vdW-DF2 single point on a slab, with a search for lower electronic states, 3 runs (72 to 78 atoms): 23 to 1,096 s each on 16 vCPUs (AMD EPYC, Intel Xeon).", "r²SCAN+rVV10 single point on a slab, with a search for lower electronic states, 2 runs (72 to 78 atoms): 120 to 175 s each on 16 vCPUs (AMD EPYC).", "optB88-vdW single point on a slab, with a search for lower electronic states, 2 runs (72 to 78 atoms): 48 to 59 s each on 16 vCPUs (AMD EPYC).", "RPBE single point on a slab, with a search for lower electronic states, 2 runs (72 to 78 atoms): 37 to 57 s each on 16 vCPUs (AMD EPYC).", "rev-vdW-DF2 force constants of an adsorbate by finite differences in the DFT code (78 atoms): 1,709 s on 16 vCPUs (Intel Xeon)."]}